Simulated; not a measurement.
{"formula": "Mg2ZnSe2S", "space_group": "Cmc2_1", "property": "point defect", "of": {"defect": "N on Se's site"}, "method": {"name": "HSE06 supercell at one k-point, with the atoms held where r²SCAN left them after a search in PBEsol, and corrected for its size", "program": "VASP 6.6.1, with our DFT code for the band gap and the permittivities, and pydefect 0.10.1 for the correction", "known_error": "Only two deep acceptors' levels were checked, which were 0.06 and 0.13 eV deeper than measured; it binds localised holes less deeply than our study in r²SCAN, by up to 2 eV in the widest gaps."}, "notes": ["Charges from +3 to −1 were calculated, in a supercell of 48 atoms whose images lie 9.6 Å apart. There, at one mean-value k-point, away from Γ, VASP relaxed 15 defect structures with PBEsol, and then, with r²SCAN, the best at each charge that the defect held. A relaxation stops, often at its first step in the second functional, once it is predicted to gain under 4 meV more in the first or 8 meV in the second, and that gain is counted. One that runs out of steps may have up to 50 meV left. The size correction (after Kumagai and Oba) uses a static permittivity of 7.2 to 7.8 by axis.", "Only the nearest neighbours are listed, so longer bonds may be left out.", "The remaining notes are on the crystal's structure and ground state.", "The gap in r²SCAN is typically 20 to 30% too narrow, by our tests."], "caution": "Some of these results are doubtful; see the notes after them.", "values": {"host_band_gap_eV": 3.53, "stable_charges": null, "transition_levels": [{"charges": "+1/0", "above_valence_band_eV": null, "below_conduction_band_eV": null}, {"charges": "0/-1", "above_valence_band_eV": null, "below_conduction_band_eV": null}]}, "structure": {"cell": {"a": 12.335, "b": 7.063, "c": 6.575}, "sites": [["Mg", "8b", 0.1598, 0.1744, 0], ["Zn", "4a", 0, 0.3483, 0.4813], ["Se", "8b", 0.1596, 0.1752, 0.6086], ["S", "4a", 0, 0.3472, 0.1233]], "relaxed_in": "r²SCAN", "starting_structure": "a calculated one from the Alexandria database"}, "ground_state": {"method": "r²SCAN", "program": "our DFT code", "energy_above_hull_meV_per_atom": 30, "magnetic_order": "none"}, "notes_on_the_results": {"notes": ["VASP then ran HSE06 on three of the defect's structures and on the perfect cell, with the atoms held. Those are the states that were stable in r²SCAN or might become so, and the hybrid hasn't tested any other charge. The valence-band top is the perfect cell's highest level, moved by r²SCAN's step from its k-point to the true top, and the gap of 3.5 eV is HSE06's by our DFT code.", "As the Fermi level rises through the gap, the defect's charge seems to go from +1 to 0, then −1. (+1/0) isn't settled: at a charge of 0, the study in r²SCAN, with self-interaction taken out, traps its hole, and the hybrid binds it less than that study does, and by under 0.6 eV if at all, on a structure from that study. The charge of +1 may not be stable at all, since the state at a charge of 0 may lie lower. (0/−1) isn't settled: at a charge of 0, the study in r²SCAN, with self-interaction taken out, traps its hole, and the hybrid binds it less than that study does, and by under 0.6 eV if at all, on a structure from that study. Whatever that state's energy, the charges +1 and −1 cross 0.30 eV above the valence-band top and 3.24 eV below the conduction-band bottom, so the acceptor level is at least that deep.", "Counting from the valence-band top, the study from r²SCAN's energies, in the same gap, has (0/−1) at 0.89 eV. That study's energy at a charge of 0 isn't plain r²SCAN's, whose self-interaction tends to spread a carrier. The trapped hole's energy is taken from its orbital, as calculated in the same structure without that carrier.", "At a charge of −1, it has 1 Zn at 1.95 Å and 3 Mg at 2.04 Å, where Se had 1 Zn at 2.46 Å and 3 Mg at 2.57 Å. At a charge of +1, it has 1 Zn at 1.87 Å and 3 Mg at 2.04 Å, where Se had 1 Zn at 2.46 Å and 3 Mg at 2.57 Å, and lies 0.3 Å off the site, and one S atom has moved 1.5 Å off its site, and two S have formed a bond of 2.13 Å.", "With self-interaction taken out, the study in r²SCAN traps a hole 0.89 eV from the valence-band top, at a charge of 0. Methods can differ by half an eV or more on such a carrier, even on one structure.", "These further numbers aren't settled. A state at a charge of 0 isn't counted, since a carrier is bound less than in r²SCAN with its self-interaction taken out. If it is counted, then by HSE06's own states, at +1, 0 and −1, (+1/0) lies 0.04 eV above the valence-band top, and (0/−1) lies 0.55 eV above the valence-band top.", "No starting structure put a second hole into the first one's distortion, so a state with two may lie lower than any here, which would deepen its level or add one.", "HSE06 often makes so wide a gap too narrow, by a few tenths of an eV or, in the widest, by over 2 eV, so levels may lie further from one edge or both than is given, and one just inside the true gap may be missed."]}, "run_times": {"this_property": ["Our DFT code, r²SCAN single point (12 atoms, 36 k-points): 10 s on 4 vCPUs (AMD EPYC).", "Our DFT code, HSE06 single point (12 atoms, 3×3×3 k-mesh): 38 s on 16 vCPUs (AMD EPYC).", "Our DFT code, r²SCAN single point with band energies (12 atoms, 64 k-points, bands at 4 k-points): 14 s on 4 vCPUs (AMD EPYC).", "Our DFT code, r²SCAN DFPT Γ-point phonons, permittivity and Born charges with their ground state (12 atoms, 36 k-points, further k-points of its own for the field's response): 40 s on 16 vCPUs (AMD EPYC).", "pydefect, finite-size charge corrections, 26 runs: 2 to 4 s each on 4 vCPUs, summing to 75 s.", "Its runs, timed or not, include those on the perfect crystal, and the semilocal search for the defect's structures."]}}